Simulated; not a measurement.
{"formula": "Sc3FeC4", "space_group": "Immm", "property": "surface energy and work function", "of": {"face": "(1 0 0)", "termination": "Sc3FeC4, with Sc3FeC4 at 1.71 Å beneath it as cut"}, "method": {"name": "r²SCAN on a slab", "program": "dft"}, "notes": ["Those differ slightly, which adds to the error of any difference between the runs, and can by itself fail a check.", "The slab is bare and stoichiometric. A learned potential (PET-OMat) chose its cut and starting positions, from which r²SCAN relaxed it.", "The remaining notes are on the crystal's structure and ground state.", "r²SCAN can give a metal moments that are too large, or that the real one lacks, and can choose the wrong order."], "caution": "Some of these results are doubtful; see the notes after them.", "structure": {"cell": {"a": 3.429, "b": 4.368, "c": 11.973}, "sites": [["Sc", "2a", 0, 0, 0], ["Sc", "4j", 0.5, 0, 0.3114], ["Fe", "2c", 0.5, 0.5, 0], ["C", "8l", 0, 0.334, 0.3758]], "relaxed_in": "r²SCAN", "starting_structure": "a measured one from the Crystallography Open Database", "slab": {"atoms": 112, "thickness_A": 12.0, "surface_cell": {"a": 8.74, "b": 12.74, "gamma": 70.0}}}, "values": {"surface_energy_J_per_m2": null, "work_function_eV": null}, "ground_state": {"method": "r²SCAN", "program": "dft", "energy_above_hull_meV_per_atom": 0, "magnetic_order": "ferrimagnetic"}, "notes_on_the_results": {"notes": ["The slab, or the cell that it's set against, may not have kept the crystal's state of spins and orbitals. So its figures are unreliable, and none is given as a value.", "The cut breaks 30.6 Sc–C (2.37 to 2.39 Å), 19.1 Sc–Sc (3.14 to 3.43 Å) and 15.3 Sc–Fe (2.77 to 2.84 Å) bonds per nm², for the two new faces together.", "The remaining notes are on the crystal's structure and ground state.", "In its magnetic order, a distortion shifts atoms by up to 0.02 Å, which is averaged out in the structure that is given."], "on_the_method": {"known_error": "None applies, since it gives no value."}}, "run_times": {"this_property": ["The learned potential PET-OMat, first guess at the structure, which DFT may not use (16 atoms): 11 s on 4 vCPUs (AMD EPYC).", "The learned potential PET-OMat, screening and relaxations of candidate slabs, 4 runs: from 20 s (at most 96 atoms) to 5.1 min (at most 96 atoms, 13 faces) on 16 vCPUs, summing to 8.8 min.", "r²SCAN relaxation in a fixed cell, 3 runs (spin-polarised, cell with vacuum): from 74 s (32 atoms, 55 k-points, 5 steps) to 8.8 min (112 atoms, 15 k-points, 6 steps) on 16 vCPUs (AMD EPYC), summing to 15 min.", "r²SCAN single point, 6 runs (spin-polarised): from 88 s (16 atoms, 1,232 k-points) to 9.2 min (112 atoms, 35 k-points, cell with vacuum) on 16 vCPUs (AMD EPYC), summing to 22 min.", "r²SCAN relaxation in a fixed cell (64 atoms, 30 k-points, spin-polarised, cell with vacuum, 9 steps): 75 min on 16 vCPUs (AMD EPYC).", "r²SCAN single point (64 atoms, 63 k-points, spin-polarised, cell with vacuum): 64 min on 16 vCPUs (AMD EPYC).", "Together these used 49 vCPU-hours.", "These runs were for 4 cuts of its faces together."]}}